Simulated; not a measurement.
{"formula": "YRhZn2", "space_group": "Cmcm", "property": "electric field gradients and quadrupole couplings", "method": {"name": "r²SCAN", "program": "dft", "known_error": "In our tests on 74 crystals, 83 quadrupole couplings of various elements lay typically 10% from the measured ones, and within 25% four times in five, though small ones can be far off."}, "notes": ["The gradients are for atoms at rest. Vzz is the tensor's principal value of largest size. A coupling is the size of eQVzz/h, for the isotope's tabulated quadrupole moment Q (Stone, IAEA, INDC(NDS)-0833, 2021)."], "caution": "Some of these results are doubtful; see the notes after them.", "values": {"sites": {"Y": {"Vzz_1e21_V_per_m2": 5.09, "asymmetry": 0.87}, "Rh": {"Vzz_1e21_V_per_m2": 8.7, "asymmetry": 0.2}, "Zn": {"Vzz_1e21_V_per_m2": 2.06, "asymmetry": 0.67, "Vzz_axis": "at 77° to its shortest bond (to Rh)", "isotope": "67Zn", "quadrupole_coupling_size_MHz": 6.08, "highest_NQR_line_MHz": 1.7}}}, "structure": {"cell": {"a": 4.176, "b": 9.604, "c": 7.095}, "sites": [["Y", "4c", 0, 0.0751, 0.25], ["Rh", "4c", 0, 0.7888, 0.25], ["Zn", "8f", 0, 0.3614, 0.057]], "relaxed_in": "r²SCAN", "starting_structure": "a calculated one from the Alexandria database"}, "ground_state": {"method": "r²SCAN", "program": "dft", "energy_above_hull_meV_per_atom": 46, "magnetic_order": "none"}, "notes_on_the_results": {"notes": ["At Y and Rh, a coarser mesh of k-points may change the gradient by up to a quarter, or by 0.04 × 10²¹ V/m² where it is small.", "Where the asymmetry is near 1, Vzz's sign and axis say little."]}, "run_times": {"this_property": ["r²SCAN single point with electric field gradients, 2 runs (8 atoms): 15 s (1,344 k-points) and 22 s (2,880 k-points) on 16 vCPUs (AMD EPYC)."]}}